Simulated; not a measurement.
{"property": "binding of a point defect to a dislocation", "host": "SiC", "host_structure": "zinc-blende", "dislocation": "Lomer edge dislocation", "burgers_vector": "1/2⟨110⟩, 3.08 Å long", "line": "⟨110⟩", "glide_plane": "{001}", "core": "Si core", "form": "5/7 ring (rings as seen along the line)", "defect": "interstitial He", "series": ["Interstitials at the Lomer edge dislocation (Si core) in 3C-SiC, by defect", "Interstitial He at the dislocations of 3C-SiC, by dislocation"], "definition": "The defect's energy in the perfect crystal less that at its best place found at the core, each over the same cell without it, so that a positive value means attraction. The defect is defined by the atoms added and removed, and may take any shape. The main value has the Fermi level at the middle of each method's own gap, and on each side the charge that HSE06 makes stable there, among those found. The cores' own bands keep their filling.", "cell": "A periodic cell of 560 atoms, 12.3 Å long along the line, has two straight dislocations of opposite sign. Each lies 15 Å from the nearest other, and the cell was strained to cancel its mean stress, except along the line. The two cores are chemically unlike. One dislocation takes the defect.", "method": "Plane-wave PAW DFT in our DFT code, at 0 K, with no vibrations or spin–orbit coupling. Every run has a cutoff of 330 eV (the middle of its fade, and below the program's default for many elements) and Gaussian smearing of 0.01 eV. r²SCAN relaxed the structures, at its own lattice. The values in HSE06 and a dielectric-dependent r²SCAN hybrid (15.3% exact exchange, which is 1/ε∞ in r²SCAN) are single points on those. Each supercell's energy follows our DFT code's search for lower electronic states, magnetic ones included. The reference is a perfect supercell of 576 atoms with the same length along the line. Forces are under 0.02 eV/Å, at the k-point (¼, ¼, ¼). Charged cells have Kumagai and Oba's correction, with r²SCAN's static permittivity (a mean of 9.8), and the two cells are aligned by the potential at the atoms farthest from the cores. A charge counts only where our own test finds its carriers bound to the defect, and not spread through the cell or along a core. A carrier that only a hybrid's own relaxation would trap is missed.", "search": "At the core the learned potential PET-MAD made 88 relaxations, from unlike hollows and other places and from random leaps. At each charge of the main search another learned potential relaxed 68 starts. DFT relaxed 9 structures: the lowest of those, and at other charges its own lowest and some with a bond opened. The perfect crystal was searched likewise, with 4 in DFT.", "known_errors": "This kind of calculation missed its small check against measurements. In Si, r²SCAN binds neutral O 44% and neutral B 90% more strongly than measured, and neutral Au 53% more weakly, though measurements average over sites. A weaker check of sites, mostly against images of nitride alloys, passed with 9 of 10: in eight cases in GaN, AlN and diamond (four from one experiment) r²SCAN puts the solute on the observed side of the core, as its size alone would, and in GaN it picks the dislocation that gathers more Al, but not the one that gathers more Mg. Binding energies in other hosts, and the charge levels, are unchecked. In 15 repeats, a cell with 1.8 times the atoms changed r²SCAN's binding by 0.025 eV (3%) on average, and by up to 0.08 eV (20%) for a charged dopant in GaAs. In 5, a longer line changed it by 0.016 eV (1%) on average. In 29 random cases, two searches from different seeds, one twice as wide and neither with exchanges of atoms, gave main values within 0.05 eV in 25. For a vacancy and an interstitial in SiC they differed by 0.6 and 0.7 eV (19 and 66%). In 6 cases the energy at some charge differed by over 0.1 eV, so the other charges and the levels are less sure. On 67 bindings in 14 semiconductors, r²SCAN in VASP differed by 0.024 eV (2%) on average, and at most by 0.18 eV (43%), for Cu in InP. That leaves out five in which VASP ended in another spin state, and those in which it gave no value. In 58 tests of r²SCAN, PBEsol and RPBE on small cells, these settings gave forces within 0.5% of those at 600 eV with the default cores.", "doubts": ["Some of these results are doubtful; see the notes after them."], "charge": {"at_the_core": 0, "in_the_perfect_crystal": 0}, "binding_energy_eV": {"r²SCAN": 1.51, "HSE06": 1.47, "dielectric-dependent r²SCAN hybrid": 1.51}, "agreement": "All find attraction. They span 0.04 eV, or 3% of their mean size.", "by_charge": {"+2": {"r²SCAN at the core": "leaves holes in a band", "r²SCAN in the perfect crystal": "leaves holes in a band"}, "+1": {"r²SCAN at the core": "7 C + 6 Si at 2.29–2.74 Å, 1.0 μB, but not stable while the clean core is neutral, so the core itself may hold these carriers", "r²SCAN in the perfect crystal": "not calculated"}, "0": {"r²SCAN at the core": "7 C + 6 Si at 2.28–2.75 Å, 0.0 μB", "r²SCAN in the perfect crystal": "4 Si + 6 C at 1.94–2.20 Å, 0.0 μB", "binding_eV": {"r²SCAN": 1.51, "HSE06": 1.47}}, "−2": {"r²SCAN at the core": "leaves electrons in a band", "r²SCAN in the perfect crystal": "leaves electrons in a band"}}, "charge_levels": {"about": "Transitions between the charges that count, in eV above the perfect crystal's valence edge, so with no shallow, hydrogen-like ones. HSE06 has only the charges that r²SCAN makes stable in or near its gap, at the core or in the crystal. The core's are given only within the window in which the clean core stays neutral, as judged by the clean array's bands and by opening a bond to trap two carriers.", "r²SCAN": {"crystal's_gap": 1.72, "in_the_perfect_crystal": "none found", "window": [0.34, 1.66], "at_the_core": "none found", "binding_eV_with_the_Fermi_level_at_the_window's_ends": [1.51, 1.51]}, "HSE06": {"crystal's_gap": 2.23, "in_the_perfect_crystal": "none found", "window": [0.34, 2.18], "at_the_core": "none found", "binding_eV_with_the_Fermi_level_at_the_window's_ends": [1.47, 1.47]}}, "by_place": {"about": "r²SCAN's binding at each unlike place that it relaxed, with the charge 0 there and in the perfect crystal. ", "columns": ["x from the core's middle (Å)", "y", "the clean site's volume (% over the crystal's)", "nearest atoms", "binding (eV)"], "rows": [[0.0, -1.0, 16.9, "7 C + 6 Si at 2.28–2.75 Å", 1.51], [0.0, -0.2, 16.8, "4 C + 7 Si at 2.16–2.63 Å", 1.43], [1.6, 1.4, 15.2, "4 Si + 6 C at 2.01–2.37 Å", 0.63]]}, "structures_in_r²SCAN": {"about": "Of the main states. Atoms are given in Å from the guest, with z along the line, and at the core y normal to {001}. The crystal's nearest neighbours are 1.89 Å apart. An interstitial's clean site is the six nearest atoms of the clean cell. A Löwdin charge depends on its basis, and suits only a comparison of the two places.", "clean_core": {"period_ang": 3.08, "in_6.16_ang_of_line": {"rings_of_3_4_5_or_7_atoms": {"5": 4, "7": 4}, "atoms_without_their_four_usual_neighbours": {"Si bonded to 3 C and 1 Si": 4}}, "shortest_and_longest_bonds_ang": {"Si–C": [1.8, 2.18], "Si–Si": [2.3, 2.3]}, "least_and_greatest_bond_angle_deg": [97, 129]}, "at_the_core": {"ang_from_the_core's_middle": 1.0, "side": "the extra half-plane's (compressed)", "clean_site's_Voronoi_volume_percent_over_the_crystal's": 16.9, "electron's_potential_energy_at_the_clean_site_over_the_far_atoms'_eV": 0.16, "nearest_atoms": "7 C + 6 Si at 2.28–2.75 Å", "host_atoms_that_moved_over_0.3_bonds": 0, "Lowdin_charge_e": 0.08, "moment_added_to_the_cell_muB": 0.0, "atoms": ["He 0.00 0.00 0.00", "C 0.00 2.28 0.00", "Si 1.15 -1.28 1.58", "Si -1.15 -1.28 1.58", "Si 1.15 -1.28 -1.58", "Si -1.15 -1.28 -1.58", "Si 1.98 1.25 0.00", "Si -1.98 1.25 0.00", "C 1.41 -2.25 0.00", "C -1.41 -2.25 0.00", "C 2.27 0.17 1.54", "C -2.27 0.17 1.54", "C 2.27 0.17 -1.54", "C -2.27 0.17 -1.54", "Si 0.00 -3.38 0.00"]}, "in_the_perfect_crystal": {"nearest_atoms": "4 Si + 6 C at 1.94–2.20 Å", "host_atoms_that_moved_over_0.3_bonds": 0, "Lowdin_charge_e": 0.14, "moment_added_to_the_cell_muB": 0.0, "relaxation_volume_from_the_cell's_pressure_ang3": 3.9, "atoms": ["He 0.00 0.00 0.00", "Si 0.92 -0.65 1.59", "Si -1.83 -0.65 0.00", "Si 0.92 -0.65 -1.59", "Si 0.00 1.94 0.00", "C 0.90 1.27 1.55", "C -0.90 -1.27 1.55", "C -0.90 -1.27 -1.55", "C -1.79 1.27 0.00", "C 0.90 1.27 -1.55", "C 1.79 -1.27 0.00"]}}, "notes_on_the_results": {"doubts": ["So whatever happens over about 5 Å from a core may owe more to the cell than to a lone dislocation."]}, "run_times": ["r²SCAN relaxation of the host alone in the dipole's cell, with a search for lower electronic states, in our DFT code (560 atoms): 261 s on 16 vCPUs (AMD EPYC).", "a search of a defect's sites and shapes, with the learned potential PET-MAD, 2 runs (560 to 576 atoms): 343 to 446 s each on 16 vCPUs (AMD EPYC, Intel Xeon).", "r²SCAN relaxation of the defect in the dipole's cell, with a search for lower electronic states, in our DFT code, 9 runs (561 atoms): 17 to 43 s each on one H100.", "relaxations with a learned potential, and not DFT, 7 runs (561 to 577 atoms): 6 to 27 s each on one shared H100.", "HSE06 single point of the defect in the dipole's cell, with a search for lower electronic states, in our DFT code, 2 runs (561 atoms): 29 to 32 s each on one H100.", "HSE06 single point of the host alone in the dipole's cell, with a search for lower electronic states, in our DFT code (560 atoms): 32 s on one H100.", "r²SCAN relaxation of carriers that the clean core traps, in the dipole's cell, with a search for lower electronic states, in our DFT code, 2 runs (560 atoms): 277 to 365 s each on 16 vCPUs (AMD EPYC).", "dielectric-dependent r²SCAN hybrid single point of the defect in the dipole's cell, with a search for lower electronic states, in our DFT code (561 atoms): 40 s on one H100.", "dielectric-dependent r²SCAN hybrid single point of the host alone in the dipole's cell, with a search for lower electronic states, in our DFT code (560 atoms): 39 s on one H200.", "r²SCAN relaxation of the host alone in the perfect supercell, with a search for lower electronic states, in our DFT code (576 atoms): 245 s on 16 vCPUs (AMD EPYC).", "r²SCAN relaxation of the defect in the perfect supercell, with a search for lower electronic states, in our DFT code, 4 runs (577 atoms): 17 to 24 s each on one H100.", "HSE06 single point of the defect in the perfect supercell, with a search for lower electronic states, in our DFT code (577 atoms): 29 s on one H100.", "HSE06 single point of the host alone in the perfect supercell, with a search for lower electronic states, in our DFT code (576 atoms): 29 s on one H200.", "dielectric-dependent r²SCAN hybrid single point of the defect in the perfect supercell, with a search for lower electronic states, in our DFT code (577 atoms): 39 s on one H100.", "dielectric-dependent r²SCAN hybrid single point of the host alone in the perfect supercell, with a search for lower electronic states, in our DFT code (576 atoms): 36 s on one H200."]}